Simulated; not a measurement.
{"formula": "Ca4SiP4", "space_group": "P4_2/nmc", "property": "relaxed structure and formation energy", "method": {"name": "r²SCAN", "program": "dft", "known_error": "On compounds other than oxides and halides in our tests, it missed measured formation enthalpies by 0.06 eV per atom and volumes by 1.6% on average. Its competing phases and elements may have used one too. Put on one zero, their energies agreed within 0.13 meV per atom in nine of ten, but about one magnetic run in fifty ended in another state."}, "notes": ["A learned potential took the relaxation's first steps, and DFT finished it. No distortion of lower symmetry was looked for, except any that an order of spins or orbitals brings, so the crystal may be unstable against one.", "The hull is built from a list of measured and predicted phases of these elements, in the same method. Most of those were relaxed by a learned potential and then loosely by DFT, which in a few left the potential's cell as it was.", "The formation energy is relative to fcc Ca, diamond Si and black P (measured enthalpies usually start from red P or else from white P, which lies higher)."], "structure": {"origin_choice": 2, "cell": {"a": 8.256, "c": 6.116}, "sites": [["Ca", "8g", 0.25, 0.0196, 0.5696], ["Si", "2a", 0.75, 0.25, 0.75], ["P", "8g", 0.25, 0.5224, 0.0435]], "relaxed_in": "r²SCAN", "before_relaxation": {"source": "a calculated one from the Alexandria database", "space_group": "P4_2/nmc", "origin_choice": 2, "cell": {"a": 8.273, "c": 6.133}, "sites": [["Ca", "8g", 0.25, 0.0196, 0.5699], ["Si", "2a", 0.75, 0.25, 0.75], ["P", "8g", 0.25, 0.5219, 0.0431]]}}, "values": {"formation_energy_eV_per_atom": -1.2, "energy_above_hull_meV_per_atom": 29, "cohesive_energy_eV_per_atom": 4.15, "band_gap_eV": 0.81, "gap_is_direct": true, "least_direct_gap_eV": 0.81, "density_g_per_cm3": 2.49, "volume_Å3_per_atom": 23.16, "magnetic_order": "none", "dimensions_of_bonding": 3, "is_polar": false, "nearest_neighbours_Å": {"Si–P": 2.26, "Ca–P": 2.92}, "neighbours": {"Ca": "6 P at 2.92 to 3.24 Å and 1 Si at 2.96 Å [CaP₆ octahedron, uneven bonds, angles 72 to 99°]", "Si": "4 P at 2.26 Å [SiP₄ tetrahedron]", "P": "1 Si at 2.26 Å and 6 Ca at 2.92 to 3.24 Å"}, "shortest_distances_of_other_pairs_Å": {"Ca–Ca": 3.8}, "lowest_mixture_of_other_formulas": [{"formula": "Ca5P4", "space_group": "Cmce", "share_of_atoms": 0.5, "formation_energy_eV_per_atom": -1.329, "structure_is_by_analogy": true}, {"formula": "Ca3Si2P4", "space_group": "P2_1/c", "share_of_atoms": 0.5, "formation_energy_eV_per_atom": -1.041, "structure_is_from": "the Materials Project"}], "energy_above_that_mixture_meV_per_atom": -14}, "notes_on_the_results": {"notes": ["Through its 6 P, Ca shares a face with 1 Si, edges with 12 Ca, and corners with 6 Ca (Ca–P–Ca 166 to 167°) and 3 Si. Through its 4 P, Si shares faces with 4 Ca, and corners with 12 Ca.", "The crystal lies 29 meV per atom above another structure of this formula, one from the Materials Project in space group P-43n. That structure has a formation energy of −1.228 eV per atom and 23.1 Å³ per atom, and is listed with 72 atoms in its primitive cell. On its own mesh of k-points, that structure's gap is 1.5 eV in r²SCAN.", "No moments survive from a start with parallel spins.", "The band gap is direct, at Γ.", "At its size, the gap in r²SCAN is typically 20 to 40% too narrow, by our tests, and can be under half the real one."]}, "run_times": {"relaxation_and_ground_state": ["The learned potential PET-MAD, first guess at the structure, which DFT may not use (18 atoms): 16 s on 4 vCPUs (AMD EPYC).", "r²SCAN single point, 2 runs (18 atoms): 18 s (96 k-points) and 19 s (24 k-points, spin-polarised) on 4 vCPUs (AMD EPYC).", "r²SCAN relaxation (18 atoms, 54 k-points, 5 steps): 8 s on 16 vCPUs (AMD EPYC).", "r²SCAN single point with band energies (18 atoms, 54 k-points, bands at 60 k-points): 14 s on 16 vCPUs (AMD EPYC).", "r²SCAN single point with band energies (18 atoms, 54 k-points, bands at 3 k-points): 15 s on 4 vCPUs (AMD EPYC).", "Together these used 10 vCPU-minutes."]}}